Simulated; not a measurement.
{"formula": "NaCoMnSe3", "space_group": "P2_1/m", "property": "magnetic ground state among collinear orders", "method": {"name": "r²SCAN", "program": "dft", "known_error": "On insulators without a U in our tests, it told rightly whether a magnet has a net moment or is an antiferromagnet in 124 of 135, missed measured ordered moments by 0.4 μB on average, and gave an order to 9 of 22 that really have none. Its competing phases and elements may have used any of our builds. Put on one zero, their energies agreed within 0.13 meV per atom in nine of ten, but about one magnetic run in fifty ended in another state."}, "notes": ["The moments are spins alone, and a site's is that within a sphere whose radius is about 0.4 of its atom's shortest bond.", "A label such as Se1 counts that element's sites, in the structure's order.", "r²SCAN's large moments can open a gap in a chalcogenide or pnictide of Fe, Co or Ni that is really a metal, as FeSe is, though a real gap may also be over twice as wide."], "caution": "Some of these results are doubtful; see the notes after them.", "structure": {"cell": {"a": 7.167, "b": 3.683, "c": 10.711, "beta": 106.73}, "sites": [["Na", "2e", 0.2881, 0.25, 0.3074], ["Co", "2e", 0.0883, 0.25, 0.6016], ["Mn", "2e", 0.6576, 0.25, 0.1253], ["Se", "2e", 0.095, 0.25, 0.825], ["Se", "2e", 0.5796, 0.25, 0.8701], ["Se", "2e", 0.7527, 0.25, 0.4712]], "relaxed_in": "r²SCAN", "starting_structure": "a calculated one from the Alexandria database"}, "values": {"magnetic_order": "antiferromagnetic", "kind_of_order_is_decided_in_this_method": true, "net_moment_μB_per_formula_unit": 0.0, "site_moments_μB": {"Co": [2.19, -2.19], "Mn": [3.82, -3.82], "Se1": [0.13, -0.13], "Se2": [0.12, -0.12]}, "list_of_orders": [{"order": "the ground state's order (spins opposed in all of the Co–Co pairs at 2.86 Å, all of the Co–Mn pairs at 3.48 Å, all of the Mn–Mn pairs at 3.50 Å and none at 6.51 Å)", "energy_meV_per_magnetic_atom": -149}, {"order": "spins opposed in all of the Co–Co pairs at 2.86 Å, all of the Co–Mn pairs at 3.48 Å, all of the Mn–Mn pairs at 3.50 Å and all at 6.51 Å", "energy_meV_per_magnetic_atom": -148}, {"order": "spins opposed in half of the Co–Co pairs at 2.86 Å, half of the Co–Mn pairs at 3.48 Å, half of the Mn–Mn pairs at 3.50 Å and half at 6.51 Å", "energy_meV_per_magnetic_atom": -114}, {"order": "Co opposed to Mn (spins opposed in none of the Co–Co pairs at 2.86 Å, all of the Co–Mn pairs at 3.48 Å, none of the Mn–Mn pairs at 3.50 Å and none at 6.51 Å)", "energy_meV_per_magnetic_atom": -74}, {"order": "parallel spins", "energy_meV_per_magnetic_atom": 0}]}, "ground_state": {"method": "r²SCAN", "program": "dft", "energy_above_hull_meV_per_atom": 55}, "notes_on_the_results": {"notes": ["By their coarse meshes of k-points, the list's energies can be several meV off.", "The crystal's relaxation moved far from the starting structure.", "Spins are opposed in all of the Co–Co pairs at 2.85 Å and in all of the Co–Mn pairs at 3.49 Å.", "This is the lowest state found from 39 collinear starts. The list's distances and energies, per Co or Mn atom, are from rougher runs with fewer k-points, on one structure close to the final one. With the two compared states relaxed and with the full k-points, this state lies 130 meV per Co or Mn atom below parallel spins. The list leaves out further states, from −101 up."]}}